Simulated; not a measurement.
{"formula": "AgBi2RhO6", "space_group": "R3", "property": "phonon spectrum", "method": {"name": "harmonic phonons by finite displacements in r²SCAN", "program": "The DFT code for the forces and phonopy 4.13 for the dynamical matrices, with our own scripts for the force constants, their interpolation and the sums", "known_error": "In our tests of r²SCAN on insulators without moments, the highest optical frequency at Γ, without any longitudinal shift, was typically 1.3% from the measured one (91 crystals) and the entropy at 298 K 1.2% (62), with nine in ten within about 6 and 4%, but one soft polar mode was 30% too low. Those tests had phonopy's usual interpolation, and not this one, which hasn't been tested against measurement. It's least sure for the softest sound waves, which it can make too stiff or too soft, and so for the displacements, above all in layers, chains or molecules."}, "notes": ["The force constants are from frozen waves at 4 distinct wavevectors, on a superlattice that is at least 11 Å across.", "The sums over the modes are given whether or not the crystal survives to each temperature, and leave out anharmonicity and thermal expansion.", "An instability between the calculated wavevectors could be missed, as could a weak one to a uniform strain.", "The Debye temperature is that of a Debye spectrum with the same mean frequency, and can lie far from the usual one, which rests on the sound waves.", "Wavevectors q are in the reciprocal axes of the conventional cell.", "The vibrations are calculated without spin–orbit coupling, which can shift them with such heavy atoms.", "The remaining notes are on the crystal's structure and ground state.", "r²SCAN puts Cu's and Ag's filled d levels too high, so such a compound's gap is typically 0.8 to 1.5 eV too narrow, and can close."], "caution": "Some of these results are doubtful; see the notes after them.", "values": {"has_imaginary_modes": false, "highest_frequency_cm-1": 574, "optical_frequencies_at_gamma_cm-1": [53, 99, 99, 118, 118, 125, 126, 199, 199, 223, 223, 261, 286, 286, 297, 349, 390, 390, 398, 432, 432, 492, 492, 493, 517, 517, 558], "frequencies_at_zone_boundary_cm-1": {"q = (0, 1/2, 1)": [27, 56, 65, 73, 79, 90, 98, 111, 125, 150, 171, 194, 219, 240, 250, 278, 291, 304, 353, 375, 386, 411, 439, 464, 477, 486, 514, 523, 530, 548], "q = (1/2, 0, 1/2)": [45, 51, 67, 69, 75, 99, 108, 111, 129, 141, 176, 185, 213, 231, 255, 279, 285, 310, 366, 375, 382, 420, 439, 452, 468, 491, 501, 524, 532, 551], "q = (0, 0, 3/2)": [50, 50, 57, 77, 77, 91, 116, 128, 128, 146, 185, 185, 241, 241, 273, 280, 280, 297, 361, 384, 384, 402, 410, 410, 490, 490, 527, 527, 541, 574]}, "dispersion_cm-1": {"(ζ, 0, 0)": {"ζ = 0": [0, 0, 0, 53, 99, 99, 118, 118, 125, 126, 199, 199, 223, 223, 261, 286, 286, 297, 349, 390, 390, 398, 432, 432, 492, 492, 493, 517, 517, 558], "ζ = 3/4*": [38, 52, 55, 77, 91, 95, 108, 114, 127, 140, 185, 192, 225, 241, 258, 281, 287, 302, 359, 376, 386, 410, 429, 441, 474, 497, 505, 526, 533, 560], "ζ = 3/2": [27, 56, 65, 73, 79, 90, 98, 111, 125, 150, 171, 194, 219, 240, 250, 278, 291, 304, 353, 375, 386, 411, 439, 464, 477, 486, 514, 523, 530, 548]}, "(ζ, ζ, 0)": {"ζ = 0": [0, 0, 0, 53, 99, 99, 118, 118, 125, 126, 199, 199, 223, 223, 261, 286, 286, 297, 349, 390, 390, 398, 432, 432, 492, 492, 493, 517, 517, 558], "ζ = 1/3*": [42, 61, 71, 74, 81, 90, 100, 108, 116, 157, 170, 184, 225, 239, 251, 276, 290, 302, 365, 376, 381, 419, 443, 455, 474, 482, 513, 519, 528, 550], "ζ = 1/2": [27, 56, 65, 73, 79, 90, 98, 111, 125, 150, 171, 194, 219, 240, 250, 278, 291, 304, 353, 375, 386, 411, 439, 464, 477, 486, 514, 523, 530, 548]}, "(0, 0, ζ)": {"ζ = 0": [0, 0, 0, 53, 99, 99, 118, 118, 125, 126, 199, 199, 223, 223, 261, 286, 286, 297, 349, 390, 390, 398, 432, 432, 492, 492, 493, 517, 517, 558], "ζ = 3/4*": [28, 33, 53, 61, 88, 91, 120, 125, 127, 139, 188, 195, 222, 247, 269, 280, 285, 296, 355, 384, 389, 399, 416, 434, 470, 502, 516, 521, 525, 566], "ζ = 3/2": [50, 50, 57, 77, 77, 91, 116, 128, 128, 146, 185, 185, 241, 241, 273, 280, 280, 297, 361, 384, 384, 402, 410, 410, 490, 490, 527, 527, 541, 574]}}, "density_of_states": {"bin_width_cm-1": 40, "percent_of_modes": [3, 11, 13, 7, 7, 5, 7, 7, 2, 8, 6, 7, 8, 9, 0]}, "mean_frequency_cm-1": 278, "mean_frequency_by_element_cm-1": {"Ag": 87, "Bi": 113, "Rh": 258, "O": 368}, "debye_temperature_of_the_mean_frequency_K": 533, "widest_gap_cm-1": 39, "branch_groups": [{"branches": 10, "range_cm-1": [0, 158], "kinetic_energy_percent": {"Bi": 51, "Ag": 28, "O": 11}}, {"branches": 2, "range_cm-1": [168, 199], "kinetic_energy_percent": {"O": 56, "Rh": 21, "Bi": 19}}, {"branches": 6, "range_cm-1": [213, 310], "kinetic_energy_percent": {"O": 80, "Rh": 12}}, {"branches": 3, "range_cm-1": [349, 391], "kinetic_energy_percent": {"O": 92}}, {"branches": 9, "range_cm-1": [398, 574], "kinetic_energy_percent": {"O": 91}}], "zero_point_energy_meV_per_atom": 51.7, "vibrational_free_energy_meV_per_atom": {"50 K": 51, "100 K": 48, "200 K": 34, "298 K": 11, "600 K": -98, "1000 K": -299}, "vibrational_entropy_J_per_K_mol_atoms": {"50 K": 3.3, "100 K": 8.7, "200 K": 18.4, "298 K": 26.1, "600 K": 41.9, "1000 K": 54.3}, "isochoric_heat_capacity_J_per_K_mol_atoms": {"50 K": 5.4, "100 K": 10.6, "200 K": 17.5, "298 K": 20.8, "600 K": 23.8, "1000 K": 24.5}, "isochoric_specific_heat_at_298_K_J_per_g_K": 0.287, "mean_on_site_force_constant_N_per_m": {"Ag": 65, "Bi": 211, "Rh": 533, "O": 144}, "rms_displacement_along_one_axis_at_298_K_Å": {"Ag": 0.132, "Bi": 0.081, "Rh": 0.073, "O": 0.104}, "rms_displacement_along_one_axis_at_0_K_Å": {"Ag": 0.048, "Bi": 0.031, "Rh": 0.032, "O": 0.061}, "rms_displacement_by_axis_at_298_K_Å": {"Ag": {"c": 0.17, "perpendicular to c": 0.108}, "Bi": {"c": 0.088, "perpendicular to c": 0.077}, "Rh": {"c": 0.081, "perpendicular to c": 0.069}, "O": {"c": 0.11, "perpendicular to c": 0.1}}}, "structure": {"cell": {"a": 5.596, "c": 15.588}, "sites": [["Ag", "3a", 0, 0, 0], ["Bi", "3a", 0, 0, 0.2132], ["Bi", "3a", 0, 0, 0.7342], ["Rh", "3a", 0, 0, 0.5323], ["O", "9b", 0.0389, 0.3452, 0.1304], ["O", "9b", 0.0615, 0.6874, 0.2769]], "relaxed_in": "r²SCAN", "starting_structure": "a calculated one from the Alexandria database"}, "ground_state": {"method": "r²SCAN", "program": "dft", "energy_above_hull_meV_per_atom": 61, "magnetic_order": "none"}, "notes_on_the_results": {"notes": ["For the interpolation, each force constant is shared among its pair's periodic images, with weights that fall as the seventh power of their distance, and the shares are then adjusted to meet Born and Huang's conditions of rotational invariance and zero stress. That leaves the modes at the superlattice's own wavevectors as they were calculated.", "No Born charges could be had, so the LO–TO splitting is left out near Γ, and the top of each band of modes may be too low. So may the highest frequency, and any gap between the bands may be too wide or not be real.", "The zone's boundary is listed only where a wave doubles the cell. The softest mode there has 47% of its kinetic energy on Ag, 39% on Bi and 12% on O. Ag moves furthest.", "The dispersion's lines are in the reciprocal axes of the conventional cell, and run from Γ up to the wave that doubles the primitive cell. A point with * is interpolated, which is least sure for the lowest branches, and can make a real mode imaginary, or an imaginary one real. Without the LO–TO splitting, its longitudinal modes may be too low at ζ = 0, and any interpolated point is less sure."]}, "run_times": {"this_property": ["r²SCAN single point (10 atoms, 8×8×8 k-mesh): 23 s on 4 vCPUs (AMD EPYC).", "r²SCAN single point, 92 runs: from 16 s (10 atoms, 8×8×8 k-mesh) to 52 s (20 atoms, 256 k-points) on 16 vCPUs, summing to 57 min.", "phonopy, phonon spectrum and thermal properties from given force constants (10 atoms): 2 s on 4 vCPUs (AMD EPYC).", "phonopy, phonon spectrum and thermal properties from given force constants (10 atoms): 4 s on 1 vCPU (Intel Xeon).", "phonopy, phonon density of states from given force constants (10 atoms): 2 s on 1 vCPU (Intel Xeon).", "phonopy, phonon dispersion from given force constants (10 atoms): 1 s on 1 vCPU (Intel Xeon).", "Together these used 15 vCPU-hours."]}}